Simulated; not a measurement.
{"formula": "HgCd3O4", "space_group": "Pmn2_1", "property": "orbital make-up of the electronic states", "method": {"name": "r²SCAN, with Löwdin's projections of the states", "program": "our DFT code", "known_error": "In our tests on 61 crystals, our DFT code and VASP agreed within 0.05 eV on a centre and 1 point on a share nine times in ten, but another choice of orbitals often changes a share by 10 to 60% of itself, and typically moves a centre by 0.1 eV, or by 0.3 for an early metal's d and 0.7 for a metal's p."}, "notes": ["Our DFT code projects the states on free atoms' orbitals, made orthogonal by Löwdin's method, and our own script averages over energy, so counts and shares are approximate.", "A shell's centre is the mean energy of the middle 80% of its filled states, over all its element's atoms, and its marks are the means around their 10% and 90% points. Its count includes its share of the bonds, so a formally empty shell has one too.", "What a shell has below the lowest energy that is counted, as in the 2s bands of N, O and F, is left out, so its count can be short.", "In our tests against measurement (in arXiv:1505.05245 and arXiv:2007.11150), r²SCAN put the d states of Zn and Cd 1.6 to 3.2 eV too high.", "Energies are from the Fermi level, and states are counted down to −12 eV, or −17 for Hg 5d and Cd 4d. A shell may have gaps between its marks, so its centre is a mean and needn't be a level. Weight in a distant band can pull a mark far out, and the centre too.", "Densities of states are of both spins, and are converged to about 5%, except beside narrow peaks and in dips. Those at the Fermi level are averaged over about 0.1 eV, so beside a steep edge they take in its tail.", "The rest of the states lies in shells that aren't named, such as most elements' outer s, or in no orbital, as between the atoms. Most metals' empty p shells aren't projected on, so their neighbours' counts and shares take in part of that weight.", "These states are calculated without spin–orbit coupling, which would split Hg 5d."], "caution": "The crystal's structure or ground state is in some doubt; see the notes after the results.", "structure": {"cell": {"a": 7.36, "b": 6.37, "c": 5.66}, "sites": [["Hg", "2a", 0, 0.1674, 0], ["Cd", "2a", 0, 0.835, 0.4926], ["Cd", "4b", 0.2489, 0.3326, 0.4929], ["O", "2a", 0, 0.1661, 0.589], ["O", "2a", 0, 0.8243, 0.1002], ["O", "4b", 0.2434, 0.6626, 0.6007]], "relaxed_in": "r²SCAN", "starting_structure": "a calculated one from the Alexandria database"}, "values": {"filled_shells": {"Hg 5d": {"electrons_per_atom": 9.9, "centre_eV": -5.11, "lower_mark_eV": -5.9, "upper_mark_eV": -2.5}, "Cd 4d": {"electrons_per_atom": 9.9, "centre_eV": -6.67, "lower_mark_eV": -7.1, "upper_mark_eV": -5.0}, "O 2p": {"electrons_per_atom": 5.3, "centre_eV": -2.2, "lower_mark_eV": -6.0, "upper_mark_eV": -0.6}}, "states_at_the_fermi_level_per_eV_per_atom": 0.008, "mean_states_per_eV_per_atom_in_ranges_from_the_fermi_level": {"−1.5 to 0 eV": 0.9, "−0.3 to 0 eV": 0.16, "0 to 0.3 eV": 0.003, "0 to 1.5 eV": 0.024}, "shares_at_the_fermi_level_percent": {"O 2p": 81, "Cd 4d": 10, "Hg 5d": 7, "the rest": 2}, "states_at_the_fermi_level_per_eV_per_atom_of_its_element": {"Hg 5d": 0.005, "Cd 4d": 0.002, "O 2p": 0.013}}, "ground_state": {"method": "r²SCAN", "program": "our DFT code", "energy_above_hull_meV_per_atom": 113, "magnetic_order": "none"}, "notes_on_the_results": {"notes": ["Within 1.5 eV of the Fermi level the density of states, per eV and atom and averaged over about 0.1 eV, is highest (1.43) at −0.95 eV. It stays above half of that from −2.12 to −0.48 eV. Within 1.5 eV of the Fermi level it is lowest (0.003) at +0.15 eV.", "The remaining notes are on the crystal's structure and ground state.", "The ground state's bands, in r²SCAN, touch or overlap only slightly, and that functional can close a real gap."]}, "run_times": {"this_property": ["Our DFT code, r²SCAN single point with density of states (16 atoms, 210 k-points, 1,188-point k-mesh for the density of states): 52 s on 16 vCPUs (AMD EPYC)."]}}